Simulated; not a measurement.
{"series": "The Σ7 (111) twist boundary in rock salt crystals", "what_changes": "the crystal", "about": "These values are gathered from the members' own records, and the series may have further members that aren't given here. A pair of members is compared in the methods that have both. The methods disagree on it if two put it in opposite orders, each by more than any stated margin, and it's otherwise too close to tell if one is within that margin. Signs are counted likewise. A percentage is null where the mean size is within the margin. Agreement between methods doesn't show that they're right.", "quantities": [{"quantity": "the boundary's energy, in J/m²", "methods_and_checks": [{"for": ["MgO"], "about": "DFT at 0 K in the DFT code, on the lowest form that a search with potentials found, but for any that was set aside. r²SCAN relaxed it, and HSE06 and PBEsol are single points, scaled to their own bulk volumes. The boundary has the crystal's own composition. The parted faces keep the boundary's repeat, or a small multiple of it, with no larger reconstruction, and may keep part of the boundary. A larger repeat or a further search may find a weaker cut. Too few measurements could be compared to pass or fail our energies of oxides' boundaries. The mean error of r²SCAN was 0.83 J/m² for 2 loosely measured polycrystals, MgO and Al₂O₃ (45% of their size). Two or three ordered boundaries stood for each."}, {"for": ["TiN"], "about": "DFT at 0 K in the DFT code, on the lowest form that a search with potentials found, but for any that was set aside. r²SCAN relaxed it, and PBEsol and RPBE are single points, scaled to their own bulk volumes. The boundary has the crystal's own composition. The parted faces keep the boundary's repeat, with no larger reconstruction, and may keep part of the boundary. A larger repeat or a further search may find a weaker cut. Our energies of conducting compounds' boundaries have no lab check, as we found no usable measurement."}], "members": [{"member": "MgO", "r²SCAN": 1.494, "HSE06": 1.463, "PBEsol": 1.387}, {"member": "TiN", "r²SCAN": 1.746, "PBEsol": 1.81, "RPBE": 1.507}], "agreement": {"margin": 0.02, "all methods": {"on_each_member's_sign": {"agree": 2, "disagree": 0}, "on_each_pair's_order": {"agree": 1, "disagree": 0}}, "PBEsol against r²SCAN": {"on_each_member's_sign": {"agree": 2, "disagree": 0}, "on_each_pair's_order": {"agree": 1, "disagree": 0}, "mean_difference": -0.0215, "mean_absolute_difference_as_percent_of_the_mean_size": 5.3, "mean_absolute_difference_in_changes_between_members_as_percent_of_their_mean_size": 67.9}}}, {"quantity": "the work of separation, in J/m²", "methods_and_checks": [{"for": ["MgO"], "about": "DFT at 0 K in the DFT code, on the lowest form that a search with potentials found, but for any that was set aside. r²SCAN relaxed it, and HSE06 and PBEsol are single points, scaled to their own bulk volumes. The boundary has the crystal's own composition. The parted faces keep the boundary's repeat, or a small multiple of it, with no larger reconstruction, and may keep part of the boundary. A larger repeat or a further search may find a weaker cut. Too few measurements could be compared to pass or fail our energies of oxides' boundaries. The mean error of r²SCAN was 0.83 J/m² for 2 loosely measured polycrystals, MgO and Al₂O₃ (45% of their size). Two or three ordered boundaries stood for each."}, {"for": ["TiN"], "about": "DFT at 0 K in the DFT code, on the lowest form that a search with potentials found, but for any that was set aside. r²SCAN relaxed it, and PBEsol and RPBE are single points, scaled to their own bulk volumes. The boundary has the crystal's own composition. The parted faces keep the boundary's repeat, with no larger reconstruction, and may keep part of the boundary. A larger repeat or a further search may find a weaker cut. Our energies of conducting compounds' boundaries have no lab check, as we found no usable measurement."}], "members": [{"member": "MgO", "r²SCAN": 3.48, "HSE06": 3.2, "PBEsol": 3.28}, {"member": "TiN", "r²SCAN": 4.43, "PBEsol": 4.65, "RPBE": 3.42}], "agreement": {"margin": 0.04, "all methods": {"on_each_member's_sign": {"agree": 2, "disagree": 0}, "on_each_pair's_order": {"agree": 1, "disagree": 0}}, "PBEsol against r²SCAN": {"on_each_member's_sign": {"agree": 2, "disagree": 0}, "on_each_pair's_order": {"agree": 1, "disagree": 0}, "mean_difference": 0.01, "mean_absolute_difference_as_percent_of_the_mean_size": 5.3, "mean_absolute_difference_in_changes_between_members_as_percent_of_their_mean_size": 44.2}}}, {"quantity": "the excess volume, in Å³/Å²", "methods_and_checks": [{"for": ["MgO"], "about": "DFT at 0 K in the DFT code, on the lowest form that a search with potentials found, but for any that was set aside. r²SCAN relaxed it, and HSE06 and PBEsol are single points, scaled to their own bulk volumes. The boundary has the crystal's own composition. The parted faces keep the boundary's repeat, or a small multiple of it, with no larger reconstruction, and may keep part of the boundary. A larger repeat or a further search may find a weaker cut. Too few measurements could be compared to pass or fail our energies of oxides' boundaries. The mean error of r²SCAN was 0.83 J/m² for 2 loosely measured polycrystals, MgO and Al₂O₃ (45% of their size). Two or three ordered boundaries stood for each."}, {"for": ["TiN"], "about": "DFT at 0 K in the DFT code, on the lowest form that a search with potentials found, but for any that was set aside. r²SCAN relaxed it, and PBEsol and RPBE are single points, scaled to their own bulk volumes. The boundary has the crystal's own composition. The parted faces keep the boundary's repeat, with no larger reconstruction, and may keep part of the boundary. A larger repeat or a further search may find a weaker cut. Our energies of conducting compounds' boundaries have no lab check, as we found no usable measurement."}], "members": [{"member": "MgO", "r²SCAN": 0.2}, {"member": "TiN", "r²SCAN": 0.23}]}]}